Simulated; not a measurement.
{"material": "amorphous Si₅₇Ba₃₃Al₁₀ oxynitride with 16% N", "nominal_atomic_percent": {"Al": 4.0, "Ba": 13.2, "N": 9.6, "O": 50.4, "Si": 22.8}, "how_its_cells_were_made": "The learned potential PET-MAD-S 1.6 cooled 6 melts of about 102 atoms (starting temperature 3800 to 4300 K) at 84 to 94 K/ps, with its pressure corrected to DFT's, to 45% of their starting temperature, and then to 300 K in a few ps. VASP, in r²SCAN+rVV10 without spin, then relaxed each glass's atoms and volume at 0 K. Springs kept the hot anions from pairing. So fast a quench leaves more disorder than a real glass has, and the composition may really crystallise or unmix.", "cell": "Number 6 of 6. One cell's values scatter about the glass's.", "atoms_in_the_cell": {"Al": 4, "Ba": 13, "N": 10, "O": 50, "Si": 23}, "structure": {"method": "A learned potential's quench, last relaxed in r²SCAN+rVV10 by our DFT code.", "cubic_cell_side_angstrom": 11.597, "positions_angstrom": {"Al": [[9.74, 4.0, 0.97], [2.37, 10.18, 8.17], [2.77, 9.29, 10.89], [7.44, 3.34, 11.18]], "Ba": [[9.57, 0.23, 3.49], [9.49, 8.16, 7.57], [6.17, 7.58, 0.88], [6.7, 0.04, 9.75], [5.29, 8.24, 7.65], [4.2, 4.67, 9.71], [7.88, 4.45, 3.76], [11.47, 4.13, 5.45], [3.3, 4.16, 2.76], [1.46, 6.8, 8.29], [11.25, 9.75, 0.69], [0.47, 0.47, 6.39], [1.16, 3.23, 11.34]], "N": [[8.87, 2.38, 10.31], [5.02, 2.03, 8.62], [2.15, 1.52, 9.49], [7.26, 6.29, 7.91], [6.23, 11.14, 1.5], [7.62, 3.33, 7.62], [8.68, 9.49, 2.1], [8.93, 0.06, 0.4], [4.98, 0.31, 4.01], [9.49, 4.85, 8.73]], "O": [[8.95, 5.18, 5.97], [10.07, 8.29, 4.19], [1.08, 5.84, 1.47], [11.41, 7.15, 6.26], [3.53, 9.7, 4.56], [6.18, 2.2, 11.27], [9.0, 2.26, 5.25], [5.71, 6.96, 9.98], [1.18, 8.55, 4.43], [3.73, 3.26, 0.14], [10.43, 7.35, 1.84], [10.37, 5.0, 11.27], [1.81, 9.79, 6.58], [0.82, 10.86, 8.72], [2.92, 2.06, 6.92], [0.15, 6.26, 3.85], [6.14, 1.91, 6.0], [10.41, 4.71, 2.42], [3.59, 10.77, 2.12], [1.74, 2.3, 2.16], [6.85, 4.61, 10.13], [7.22, 11.11, 5.36], [2.42, 4.53, 7.76], [3.2, 7.63, 6.18], [8.02, 6.9, 2.96], [11.28, 0.8, 10.61], [7.3, 9.57, 11.26], [1.88, 8.11, 0.22], [5.07, 2.06, 1.97], [3.67, 11.33, 8.06], [10.81, 7.12, 9.58], [4.27, 0.54, 11.55], [7.09, 1.4, 3.54], [10.39, 2.38, 0.88], [2.57, 4.0, 5.15], [2.93, 8.87, 9.19], [8.38, 6.66, 10.44], [10.02, 2.42, 7.71], [0.07, 1.81, 4.23], [8.01, 3.96, 1.1], [4.39, 9.53, 11.56], [1.78, 10.76, 11.04], [2.08, 5.71, 10.67], [4.84, 3.98, 6.76], [8.1, 0.75, 7.44], [9.68, 10.59, 6.25], [7.45, 9.84, 7.66], [0.23, 11.58, 2.33], [3.69, 6.3, 1.15], [2.2, 0.37, 4.04]], "Si": [[2.46, 8.82, 5.43], [3.45, 1.35, 8.38], [11.47, 7.62, 4.74], [11.3, 6.06, 2.29], [3.52, 11.08, 3.72], [4.63, 10.83, 0.87], [8.28, 5.07, 7.41], [5.88, 0.79, 2.6], [9.16, 3.2, 8.91], [9.84, 1.29, 11.37], [6.3, 0.76, 4.92], [7.89, 10.41, 0.9], [7.05, 6.16, 9.59], [9.85, 5.95, 10.07], [3.15, 3.68, 6.61], [8.17, 10.88, 6.68], [2.26, 6.53, 0.44], [1.16, 0.26, 9.98], [5.82, 2.79, 7.37], [9.14, 8.04, 2.79], [1.05, 1.17, 3.07], [8.65, 2.14, 6.76], [4.73, 2.06, 0.34]]}}, "density": {"method": "The volume that VASP's r²SCAN+rVV10 gave after the learned potential's quench.", "known_error": "It was 4% from the measured density (root mean square) in 45 oxide glasses and dense films.", "g_per_cm3": 3.7}, "thermal_conductivity": {"method": "Calculated by the harmonic theory of Allen and Feldman, in r²SCAN+rVV10 without spin, by our plane-wave PAW DFT code. That relaxed the cell's atoms again at its volume, to 0.003 eV/Å, and found its force constants by perturbation theory, at 500 eV and Γ. They were interpolated to 4×4×4 wavevectors, with the long-ranged forces of the Born charges. A mode's diffusivity sums its couplings to the others by the heat flux, and we gave that sum's delta function a Gaussian's standard deviation of 1.3 meV, which is four spacings of the lower half of the modes. The modes have Bose–Einstein statistics, and the structure is frozen at every temperature. Anharmonicity, the long free paths of sound waves, any electrons' heat and a film's interfaces are left out.", "known_error": "It usually reads low, and it failed its check on films. For about 55 bulk oxide glasses at room temperature, it gave a median 0.8 of the measured value, and 0.65 to 1.1 for eight in ten. About a quarter of those were measured as diffusivities, which we multiplied by our own heat capacities. For 19 oxide and nitride films the median was 0.8 too, but that range was 0.5 to 1.6, and it predicted the changes between one laboratory's films no better than assuming none. In–Zn and In–Ga–Zn oxides read 0.45 to 0.75, and no oxide of Hf or Zr could be checked. Other temperatures are nearly unchecked, and the cold values can be much lower still, as Si₃N₄'s was at 100 K.", "at_300_k_w_per_m_k": 0.522, "along_x_y_and_z_at_300_k_w_per_m_k": [0.527, 0.487, 0.551], "by_temperature_w_per_m_k": {"100 K": 0.288, "150 K": 0.38, "200 K": 0.442, "250 K": 0.488, "300 K": 0.522, "400 K": 0.569, "500 K": 0.598, "600 K": 0.618}}, "dielectric_response": {"method": "Perturbation theory in r²SCAN+rVV10 by our DFT code, on a shifted 2×2×2 mesh, with the ions' part from the harmonic modes at Γ. One soft mode can dominate that part in a cell.", "known_error": "These weren't themselves checked against measurements. In 356 oxide cells both constants were a median 2% above those of a method in VASP, whose static constant erred by about 25% against measured oxides. That one was 1.6 to 1.8 times too high for five of nine films with much La or Zr, and only 0.4 to 0.6 of the four highest measured constants, those of Nb₂O₅, SrTa₂O₆, LaLuO₃ and a bismuth borate.", "electronic_dielectric_constant": 2.83, "static_dielectric_constant": 8.77, "mean_born_charges_e": {"Al": 2.56, "Ba": 2.63, "N": -2.2, "O": -1.85, "Si": 3.05}}, "run_times": ["r²SCAN+rVV10 relaxation, perturbation theory with a field and Allen–Feldman sums in our DFT code (100 atoms): 489 s on 16 vCPUs (AMD EPYC)."]}